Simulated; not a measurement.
{"material": "amorphous Sb₂₈Ge₁₁Se₃₁Te₃₀", "family": "selector and phase-change alloys", "design": {"base": "Te", "second": "Ge", "second_percent": 11, "third": "Se", "third_percent": 31, "fourth": "Sb", "fourth_percent": 28}, "nominal_atomic_percent": {"Ge": 11.0, "Sb": 28.0, "Se": 31.0, "Te": 30.0}, "method": "One cell of this glass, which learned potentials quenched from the melt and DFT then relaxed. One cell's values scatter about the glass's. The melts were cooled under a load, which was chosen to bring six trial glasses near their measured densities. So fast a quench leaves more disorder than a real glass has, and the composition may really crystallise or unmix. VASP then calculated the cells in r²SCAN+rVV10 at one k-point, without spin. A cell counts as relaxed if no force is over 0.15 eV/Å. A learned potential proposes how the ions follow a strain or a field, and directions in which it slides are pinned. That can leave one cell's modulus a fifth too high. The moduli are Voigt's averages, an upper bound. Neighbours are counted within 0.4 Å of the sum of their covalent radii but not across four-membered rings, and their means are over the atoms. The mean bond length averages each kind of bond's median. The formation energy is from the elements' crystals and molecules, whose runs had their own cutoff and k-meshes, with no correction. The electrons' responses are plain r²SCAN's. The spectrum is of independent electrons on a finer mesh, with the empty bands raised by HSE06's shift. Tauc's line is fitted where α is 100,000 to 400,000 per cm. The index is at 1550 nm, from that spectrum alone. The index leaves out the defects' absorption, below the Tauc gap or under 0.25 eV in r²SCAN. A nearly gapless cell's index can be a fifth from the others'.", "check_against_measurements": {"summary": "Against measurements on chalcogenide films and glasses, this method's mean error, and its root-mean-square error in a change, were: density 3% low and 4% (32 cases, and 1 with no value); Young's modulus 14% low and 20% (32 cases); index 7% high and 11% (18 cases); dielectric constant κ 4% high and 24% (8 cases, and 2 with no value); Tauc gap 22% low and 29% (27 cases). Over amorphous materials of all sorts, they were 1% high and 2% for 50 bond lengths, and 1% high and 13% for 53 coordination numbers. Between like materials the Tauc gap did no better than predicting no change. There were too few cases to judge dielectric constant κ. No formation energy or thermal conductivity was compared.", "properties": {"density": {"bar": "met", "least_change_taken_as_resolved": "10%"}, "Young's modulus": {"bar": "missed, with an error in a change of 20%, against a bar of 13% and 44% for predicting no change", "least_change_taken_as_resolved": "22%"}, "refractive index": {"bar": "missed, with an error in a change of 11%, against a bar of 3.5% and 22% for predicting no change", "least_change_taken_as_resolved": "13%"}, "mean bond length": {"bar": "missed, with an error in a change of 2.7% among films, against a bar of 2% and 22% for predicting no change", "least_change_taken_as_resolved": "4%"}, "mean coordination number": {"bar": "missed, with an error in a change of 13% (15% among films), against a bar of 10% and 69% for predicting no change", "least_change_taken_as_resolved": "17%"}}, "failed": {"Tauc gap, between like materials": "an error in a change of 29%, against a bar of 9% and 24% for predicting no change"}}, "atoms_in_the_cell": {"Ge": 11, "Sb": 28, "Se": 31, "Te": 30}, "density_g_per_cm3": 5.318, "youngs_modulus_gpa": 16.997, "mean_coordination": 2.62, "mean_bond_length_angstrom": 2.694, "formation_energy_ev_per_atom": -0.092, "bulk_modulus_gpa": 16.706, "shear_modulus_gpa": 6.388, "failures": [], "structure_from_the_learned_potential": {"cubic_cell_side_angstrom": 14.771, "positions_angstrom": {"Ge": [[2.712, 13.752, 5.95], [7.36, 3.569, 9.856], [11.265, 10.333, 6.695], [11.832, 1.744, 3.188], [10.826, 8.724, 3.434], [4.198, 5.333, 2.176], [9.18, 3.364, 12.804], [1.591, 2.741, 0.97], [12.27, 5.163, 14.142], [4.792, 13.157, 14.094], [11.197, 1.936, 0.777]], "Sb": [[6.237, 7.375, 8.877], [3.322, 2.23, 4.139], [2.115, 7.508, 8.146], [12.952, 0.599, 10.756], [4.884, 8.797, 0.445], [1.797, 6.293, 13.786], [4.456, 9.768, 6.502], [6.345, 14.388, 4.229], [10.283, 8.246, 13.015], [12.295, 5.037, 4.449], [1.476, 9.639, 10.94], [13.936, 2.632, 7.839], [14.189, 12.041, 3.947], [9.938, 3.343, 7.247], [10.959, 12.792, 1.952], [7.917, 13.331, 0.831], [13.436, 12.289, 0.445], [4.223, 1.819, 13.202], [6.984, 7.936, 3.981], [1.142, 8.705, 2.606], [8.821, 6.202, 0.75], [5.331, 1.493, 7.487], [5.936, 13.785, 10.544], [7.509, 10.98, 12.918], [14.241, 12.002, 8.147], [7.595, 11.941, 7.172], [1.221, 13.391, 11.685], [11.33, 11.703, 10.88]], "Se": [[7.704, 0.666, 2.295], [14.327, 0.098, 13.005], [9.065, 3.077, 0.404], [14.365, 11.266, 11.829], [13.63, 3.08, 10.397], [13.817, 6.567, 13.125], [0.314, 14.479, 9.445], [10.271, 3.229, 4.17], [6.315, 10.975, 5.055], [4.136, 2.807, 1.591], [6.678, 14.525, 13.485], [11.354, 6.036, 1.438], [6.963, 3.978, 12.181], [4.468, 8.392, 2.971], [13.587, 9.998, 6.335], [2.97, 14.562, 3.579], [10.771, 14.549, 14.636], [10.191, 10.82, 4.617], [13.008, 2.894, 14.348], [2.775, 1.297, 7.011], [11.011, 12.265, 8.021], [5.813, 9.942, 8.771], [0.066, 7.83, 9.701], [0.148, 13.681, 1.976], [2.916, 14.589, 14.339], [5.913, 2.198, 4.915], [5.246, 7.207, 6.394], [10.714, 5.142, 12.295], [9.312, 4.804, 9.402], [5.328, 13.073, 8.04], [11.524, 14.301, 3.966]], "Te": [[4.835, 6.006, 14.423], [3.753, 0.837, 10.545], [8.104, 1.052, 9.368], [14.091, 2.778, 3.939], [11.587, 8.91, 10.559], [1.112, 5.389, 1.605], [12.343, 4.975, 7.344], [4.592, 11.469, 12.072], [2.186, 11.248, 8.686], [7.173, 5.254, 2.937], [5.396, 12.049, 1.575], [1.87, 4.716, 7.741], [3.837, 7.067, 10.398], [2.157, 9.373, 14.659], [2.02, 10.956, 4.054], [1.677, 5.223, 5.011], [11.571, 1.041, 7.633], [10.107, 8.208, 7.751], [9.643, 6.877, 5.299], [8.518, 11.871, 10.457], [14.634, 7.309, 5.305], [14.707, 13.935, 6.041], [1.773, 3.307, 13.046], [8.497, 14.384, 5.998], [9.694, 1.037, 11.747], [8.615, 8.986, 1.709], [7.519, 8.221, 12.293], [10.547, 11.016, 13.727], [13.395, 9.641, 1.615], [5.199, 4.134, 8.545]]}}, "structure_relaxed_by_dft": {"cubic_cell_side_angstrom": 14.848, "positions_angstrom": {"Ge": [[2.695, 14.128, 5.78], [7.369, 3.457, 9.991], [11.413, 10.322, 7.059], [11.704, 1.746, 3.283], [10.901, 8.52, 3.982], [4.221, 5.273, 1.996], [9.33, 3.24, 12.938], [1.641, 2.72, 0.847], [12.353, 5.063, 14.177], [4.815, 13.31, 14.114], [11.203, 1.875, 0.865]], "Sb": [[6.441, 7.275, 8.799], [3.381, 2.519, 4.421], [2.458, 7.519, 8.597], [12.975, 0.697, 10.691], [4.982, 8.918, 0.438], [1.892, 6.152, 13.666], [4.327, 9.577, 6.569], [6.232, 14.549, 4.342], [10.721, 8.36, 13.094], [12.099, 5.094, 4.358], [1.65, 10.015, 10.988], [13.851, 2.811, 7.824], [14.229, 11.962, 4.007], [9.838, 3.274, 7.208], [11.021, 12.825, 2.012], [7.842, 13.438, 0.95], [13.474, 12.319, 0.423], [4.295, 1.96, 13.314], [6.988, 7.9, 4.13], [1.261, 8.858, 2.274], [8.959, 6.212, 0.905], [5.219, 1.461, 7.766], [6.207, 13.823, 10.526], [7.627, 10.846, 13.111], [14.357, 12.236, 8.225], [7.57, 11.779, 7.114], [1.3, 13.755, 11.524], [11.185, 11.953, 10.941]], "Se": [[7.561, 0.709, 2.362], [14.408, 0.251, 12.899], [9.14, 3.093, 0.482], [14.536, 11.563, 11.668], [13.461, 3.231, 10.375], [13.968, 6.278, 13.015], [0.446, 0.056, 9.304], [9.964, 2.991, 4.215], [6.115, 10.911, 5.101], [4.145, 2.82, 1.246], [6.767, 14.628, 13.626], [11.599, 6.07, 1.402], [7.075, 3.797, 12.344], [4.416, 8.341, 2.869], [13.746, 10.0, 6.819], [2.852, 0.23, 3.441], [10.671, 14.552, 14.839], [10.341, 10.718, 4.981], [13.033, 2.807, 14.473], [2.41, 1.653, 6.693], [11.063, 12.379, 8.21], [5.707, 9.78, 8.787], [0.38, 7.925, 10.071], [0.211, 13.514, 2.03], [2.895, 14.724, 14.239], [6.025, 2.233, 5.145], [5.224, 6.985, 6.441], [10.692, 5.167, 12.442], [9.266, 4.734, 9.447], [5.487, 13.1, 8.098], [11.8, 14.332, 3.962]], "Te": [[4.913, 6.124, 14.387], [3.935, 0.73, 10.505], [7.929, 1.135, 8.911], [13.925, 2.974, 3.849], [11.947, 9.2, 10.646], [1.244, 5.44, 1.479], [12.171, 5.068, 7.274], [4.723, 11.623, 12.091], [2.24, 11.504, 8.584], [7.317, 5.247, 3.027], [5.214, 12.226, 1.57], [1.681, 4.96, 7.744], [4.277, 6.948, 10.698], [2.343, 9.753, 14.601], [1.955, 10.853, 4.177], [1.666, 5.724, 5.085], [11.637, 1.067, 7.509], [10.211, 8.287, 8.232], [9.353, 6.983, 5.775], [8.458, 11.479, 10.477], [14.188, 7.151, 4.66], [14.796, 13.983, 5.962], [1.782, 3.33, 12.867], [8.595, 14.025, 5.727], [10.101, 1.104, 11.843], [8.897, 8.925, 2.039], [7.933, 8.072, 12.524], [10.526, 11.077, 13.911], [13.488, 9.648, 1.456], [5.097, 4.087, 8.854]]}}, "run_times": ["melt and quench on a learned NEP in LAMMPS, and an anneal on PET-MAD-S 1.6, 6 runs (100 atoms): 1,067 to 1,124 s each on 4 vCPUs (AMD EPYC).", "r²SCAN+rVV10 relaxation in VASP, 6 runs (100 atoms): 721 to 1,192 s each on 16 vCPUs (AMD EPYC, Intel Xeon).", "r²SCAN response to a field in VASP, 4 runs (100 atoms): 1,607 to 7,114 s each on 16 vCPUs (AMD EPYC, Intel Xeon).", "r²SCAN+rVV10 force constants in VASP, 4 runs (100 atoms): 526 to 1,087 s each on 16 vCPUs (AMD EPYC, Intel Xeon).", "r²SCAN+rVV10 elastic constants in VASP, 6 runs (100 atoms): 934 to 1,288 s each on 16 vCPUs (AMD EPYC, Intel Xeon).", "HSE06 levels in VASP, 4 runs (100 atoms): 217 to 307 s each on 16 vCPUs (AMD EPYC).", "r²SCAN optical spectrum in VASP, 4 runs (100 atoms): 501 to 1,191 s each on 16 vCPUs (AMD EPYC, Intel Xeon)."]}